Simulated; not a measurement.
{"formula": "C6H16O4SSn", "space_group": "P-1", "property": "band gap under pressure", "method": {"name": "r²SCAN+rVV10, from cells of slightly less and more volume with the shape and atoms relaxed, at 0 K", "program": "dft", "known_error": "In our tests of r²SCAN on nine mostly stiff crystals without moments, the gap's dE/d ln V was on average 1.0 eV from the measured one and its dE/dP 7 meV per GPa, though a soft crystal's error per GPa can be many times that."}, "notes": ["Its molecules, chains or layers are only weakly bound to one another, so the modulus, and any slope per GPa, is rough.", "The slopes leave out spin–orbit coupling, which can change them.", "The remaining notes are on the crystal's structure and ground state.", "The gap in r²SCAN+rVV10 is typically 20 to 30% too narrow, by our tests."], "values": {"gap_slope_with_pressure_meV_per_GPa": 121, "gap_slope_with_log_volume_eV": -1.39, "least_direct_gap_slope_with_log_volume_eV": -1.1, "hydrostatic_bulk_modulus_GPa": 11.5}, "structure": {"cell": {"a": 7.405, "b": 8.246, "c": 8.753, "alpha": 76.55, "beta": 89.25, "gamma": 88.69}, "sites": [["Sn", "2i", 0.0039, 0.2131, 0.4764], ["H", "2i", 0.0189, 0.8466, 0.8662], ["H", "2i", 0.025, 0.066, 0.8396], ["H", "2i", 0.2326, 0.4144, 0.0274], ["H", "2i", 0.2461, 0.7778, 0.3022], ["H", "2i", 0.25, 0.2232, 0.9664], ["H", "2i", 0.303, 0.6261, 0.4772], ["H", "2i", 0.2856, 0.1922, 0.2889], ["H", "2i", 0.2856, 0.3896, 0.3396], ["H", "2i", 0.3048, 0.9239, 0.9701], ["H", "2i", 0.342, 0.8417, 0.4658], ["H", "2i", 0.3588, 0.0537, 0.7831], ["H", "2i", 0.3458, 0.8343, 0.8077], ["H", "2i", 0.3636, 0.2073, 0.4777], ["H", "2i", 0.4506, 0.5445, 0.8142], ["H", "2i", 0.4633, 0.3585, 0.747], ["H", "2i", 0.4466, 0.6367, 0.0686], ["C", "2i", 0.0875, 0.9588, 0.8038], ["C", "2i", 0.2546, 0.7532, 0.4295], ["C", "2i", 0.262, 0.3584, 0.9281], ["C", "2i", 0.2681, 0.2563, 0.3841], ["C", "2i", 0.2866, 0.9424, 0.8434], ["C", "2i", 0.443, 0.4091, 0.8506], ["O", "2i", 0.062, 0.9795, 0.6384], ["O", "2i", 0.0916, 0.6104, 0.7552], ["O", "2i", 0.0866, 0.634, 0.1252], ["O", "2i", 0.122, 0.3603, 0.6559], ["S", "2i", 0.0805, 0.426, 0.7966]], "relaxed_in": "r²SCAN+rVV10", "starting_structure": "a measured one from the Crystallography Open Database"}, "ground_state": {"method": "r²SCAN+rVV10", "program": "dft", "energy_above_hull_meV_per_atom": 148, "band_gap_eV": 5.13, "band_gap_with_spin_orbit_eV": 5.14, "magnetic_order": "none"}, "notes_on_the_results": {"notes": ["With 2% less and more volume (steps of 0.02 in ln V), and the shape and atoms relaxed, the pressure changes by +0.25 and −0.20 GPa, which is a bulk modulus of 11.5 GPa. Each 1% of volume changes a by 0.51%, b by 0.16% and c by 0.31%, and the angles too.", "The r²SCAN+rVV10 gap changes by +29 meV when squeezed and by −26 meV when stretched, so dE/d ln V is −1.39 eV and dE/dP is 120.8 meV per GPa.", "The least direct gap changes by +23 meV when squeezed and by −21 meV when stretched, so its dE/d ln V is −1.10 eV and its dE/dP is 95.8 meV per GPa."]}, "run_times": {"this_property": ["r²SCAN+rVV10 relaxation in a fixed cell, 11 runs (56 atoms, 80 k-points): from 40 s (1 step) to 2.8 min (9 steps) on 16 vCPUs, summing to 17 min.", "r²SCAN+rVV10 single point with band energies, 3 runs (56 atoms, bands at 56 k-points): from 17 s (18 k-points) to 32 s (24 k-points) on 16 vCPUs (Intel Xeon), summing to 76 s.", "Together these used 4.8 vCPU-hours."]}}